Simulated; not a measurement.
{"formula": "Y5Pt2As", "space_group": "I4/mcm", "property": "optical response and colour of a metal", "method": {"name": "r²SCAN", "program": "dft", "known_error": "In our tests on 21 metals, its reflectance near 633 nm missed the measured one by 4 percentage points in the median, but by 19 to 28 in copper, TiN and AuAl₂, and in an earlier test by 38 in VN."}, "notes": ["The spectrum is that of independent particles, without local fields or spin–orbit coupling. The free electrons' damping isn't calculated, but taken as 0.1 eV. The transitions between bands are smeared by 0.1 eV, and their lifetimes, which would smooth peaks and dips, are left out.", "A reflectance is a flat surface's at normal incidence, and the colour is that of its mirror reflection in daylight. They and ε are means over polarisations. The film is free-standing and has that mean ε, and the sunlight is AM1.5G. The sphere is far smaller than the wavelength, and a value for a range is a mean over photon energy. The dip is the lowest clear local minimum from 390 to 750 nm, and its place is only rough.", "The lowest plasmon is taken as the first energy at which ε₁ rises through zero with an ε₂ under 2, or under 5 if that zero is sharp. The strongest peak of energy loss can lie far higher. Over 8 eV ε₁ often grazes zero, so the plasmon can be many eV wide, and another zero could have counted. Its energy hasn't been tested against measurement."], "structure": {"cell": {"a": 7.685, "c": 13.253}, "sites": [["Y", "4c", 0, 0, 0], ["Y", "16l", 0.1586, 0.6586, 0.1428], ["Pt", "8h", 0.3624, 0.8624, 0], ["As", "4a", 0, 0, 0.25]], "relaxed_in": "r²SCAN", "starting_structure": "a guess, made by putting other elements into a known structure and scaling its cell"}, "values": {"unscreened_plasma_energy_of_free_electrons_eV": 2.07, "polarisation_of_plasmon_and_onset": "none, as they are those of the mean ε", "lowest_plasmon_eV": 13.44, "interband_onset_eV": null, "reflectance_percent": {"450 nm": 35, "550 nm": 45, "633 nm": 51, "650 nm": 52}, "permittivity_at_633_nm": {"ε1": -2.1, "ε2": 13}, "dip_in_reflectance": {"wavelength_nm": 470, "reflectance_percent": 34}, "interband_ε2": {"0.5 eV": 58, "0.75 eV": 41, "1 eV": 33, "1.25 eV": 26, "1.5 eV": 24, "2 eV": 13, "3 eV": 9.7, "5 eV": 8.7}, "plasmonic_quality_−ε1/ε2_at_633_nm": 0.16, "colour_CIELAB": {"L*": 73, "a*": 3, "b*": 11, "C*": 12}, "sunlight_absorbed_by_an_opaque_piece_percent": 48, "daylight_through_a_10_nm_film_percent": 39, "width_of_hyperbolic_range_eV": 0.0, "absorption_of_a_small_sphere_in_water_um2_per_um3": {"400 to 700 nm": 21, "700 to 1350 nm": 5.9}, "mean_interband_ε2_from_800_to_2500_nm": 35}, "ground_state": {"method": "r²SCAN", "program": "dft", "energy_above_hull_meV_per_atom": 88, "magnetic_order": "none"}, "notes_on_the_results": {"notes": ["The free electrons' plasma energy is 2.07 eV (2.1 across c and 2.0 along c). The mean ε₁ first rises through zero at 0.40 eV, but with an ε₂ of 65 that is too damped to count as a plasmon. The lowest zero that is sharp, or has little loss, is the plasmon at 13.44 eV.", "Up to 8 eV, the mean ε₂ of the transitions between bands has a local peak of 11 at 3.9 eV. It is already over 1 at 0.3 eV, the lowest energy that is looked at, so no onset is given. A clear window, in which it stays under 1 just above the plasmon, is looked for only where the plasmon lies under 5 eV.", "At 633 nm, by axis, ε is −3.3 + 12i across c and 0.31 + 16i along c. Depending on the polarisation, it reflects 51% across c and 49% along c, a contrast of 2 points.", "The absorption of a small sphere of it in water has no strong, clear peak between 0.5 and 5 eV, but rises to 58 μm² per μm³ by 5 eV. The sphere's plasmon needs ε₁ near −3.5 and a small ε₂.", "From 0.96 eV to 1.58 eV, ε₁ is negative for one polarisation and positive for another, and that is the widest of several such stretches. But to count as hyperbolic it has to be larger in size than ε₂ in both, and no such range is 0.05 eV wide. Within that stretch it comes nearest at 1.12 eV, where ε is −2.2 + 31i across c and 2.7 + 28i along c."]}, "run_times": {"this_property": ["r²SCAN single point with independent-particle optics (16 atoms, 144 k-points, 36-point k-mesh for the optics, 286 bands, k·p interpolation between the k-points): 3.9 min on 4 vCPUs (Intel Xeon)."]}}